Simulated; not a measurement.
{"formula": "Ni(NO3)2·4H2O", "space_group": "P-1", "property": "electric field gradients and quadrupole couplings", "method": {"name": "r²SCAN+U+rVV10 (U = 2.4 eV on Ni)", "program": "our DFT code", "known_error": "In our tests on 74 crystals, none a known magnet or with a U, 83 quadrupole couplings lay typically 10% from the measured ones, but small ones can be far off, and in four salts with nearly degenerate d orbitals Fe's Mössbauer splittings were mostly 1.6 to 3 times too large."}, "notes": ["The gradients are for atoms at rest. Vzz is the tensor's principal value of largest size. A coupling is the size of eQVzz/h, for the isotope's tabulated quadrupole moment Q (Stone, IAEA, INDC(NDS)-0833, 2021). A site's number counts its element's sites in the structure's order.", "The gradients are those of the magnetic state, whose order, uneven filling of the orbitals or slight distortion can give a site a gradient or an asymmetry that the structure's symmetry forbids. Where it makes a site's atoms differ, the largest is given. An NQR line leaves out the hyperfine field of that order, which would split it.", "Our tests had no ²H, and no ¹⁴N in a molecule. Where water or a CH₃, NH₃ or NH₄ group turns, a measured coupling is an average, and can be far smaller.", "The remaining notes are on the crystal's structure and ground state.", "In our tests on oxides of divalent Mn or Ni, the gap in r²SCAN with a U was mostly too narrow, by up to 1.8 eV.", "r²SCAN+U+rVV10 can choose the wrong magnetic order, or give one to a crystal that really has none."], "caution": "Some of these results are doubtful; see the notes after them.", "structure": {"cell": {"a": 5.404, "b": 7.4, "c": 9.986, "alpha": 67.76, "beta": 78.6, "gamma": 78.42}, "sites": [["N", "2i", 0.1697, 0.2797, 0.0994], ["N", "2i", 0.3472, 0.2039, 0.4109], ["H", "2i", 0.0552, 0.7054, 0.4555], ["H", "2i", 0.2625, 0.3084, 0.7545], ["H", "2i", 0.2262, 0.7249, 0.2178], ["H", "2i", 0.2451, 0.6219, 0.1021], ["H", "2i", 0.2405, 0.8602, 0.4106], ["H", "2i", 0.3038, 0.9401, 0.7716], ["H", "2i", 0.2126, 0.5273, 0.7508], ["H", "2i", 0.4562, 0.9734, 0.8736], ["Ni", "1a", 0, 0, 0], ["Ni", "1h", 0.5, 0.5, 0.5], ["O", "2i", 0.0599, 0.666, 0.8746], ["O", "2i", 0.1588, 0.7327, 0.1318], ["O", "2i", 0.188, 0.1212, 0.391], ["O", "2i", 0.2275, 0.7325, 0.4063], ["O", "2i", 0.2397, 0.1199, 0.0696], ["O", "2i", 0.2637, 0.3305, 0.4753], ["O", "2i", 0.296, 0.0213, 0.8304], ["O", "2i", 0.3393, 0.3678, 0.1011], ["O", "2i", 0.3261, 0.4351, 0.7103], ["O", "2i", 0.4218, 0.8292, 0.626]], "relaxed_in": "r²SCAN+U+rVV10 (U = 2.4 eV on Ni)", "starting_structure": "a calculated one from the Materials Project"}, "values": {"sites": {"N1": {"Vzz_1e21_V_per_m2": 0.89, "asymmetry": 0.33, "Vzz_axis": "towards a neighbouring O", "isotope": "14N", "quadrupole_coupling_size_MHz": 0.442, "highest_NQR_line_MHz": 0.368}, "N2": {"Vzz_1e21_V_per_m2": 0.86, "asymmetry": 0.4, "Vzz_axis": "towards a neighbouring O", "isotope": "14N", "quadrupole_coupling_size_MHz": 0.423, "highest_NQR_line_MHz": 0.359}, "H1": {"Vzz_1e21_V_per_m2": 3.27, "asymmetry": 0.12, "isotope": "2H", "quadrupole_coupling_size_MHz": 0.226, "highest_NQR_line_MHz": 0.176}, "H2": {"Vzz_1e21_V_per_m2": 3.73, "asymmetry": 0.12, "isotope": "2H", "quadrupole_coupling_size_MHz": 0.258, "highest_NQR_line_MHz": 0.201}, "H3": {"Vzz_1e21_V_per_m2": 3.65, "asymmetry": 0.13, "isotope": "2H", "quadrupole_coupling_size_MHz": 0.252, "highest_NQR_line_MHz": 0.197}, "H4": {"Vzz_1e21_V_per_m2": 3.59, "asymmetry": 0.14, "isotope": "2H", "quadrupole_coupling_size_MHz": 0.248, "highest_NQR_line_MHz": 0.195}, "H5": {"Vzz_1e21_V_per_m2": 3.53, "asymmetry": 0.12, "isotope": "2H", "quadrupole_coupling_size_MHz": 0.244, "highest_NQR_line_MHz": 0.19}, "H6": {"Vzz_1e21_V_per_m2": 3.6, "asymmetry": 0.12, "isotope": "2H", "quadrupole_coupling_size_MHz": 0.249, "highest_NQR_line_MHz": 0.194}, "H7": {"Vzz_1e21_V_per_m2": 3.71, "asymmetry": 0.12, "isotope": "2H", "quadrupole_coupling_size_MHz": 0.256, "highest_NQR_line_MHz": 0.2}, "H8": {"Vzz_1e21_V_per_m2": 3.27, "asymmetry": 0.13, "isotope": "2H", "quadrupole_coupling_size_MHz": 0.226, "highest_NQR_line_MHz": 0.177}, "Ni1": {"Vzz_1e21_V_per_m2": 1.62, "asymmetry": 0.47, "isotope": "61Ni", "quadrupole_coupling_size_MHz": 6.34, "highest_NQR_line_MHz": 3.29}, "Ni2": {"Vzz_1e21_V_per_m2": -1.92, "asymmetry": 0.8, "isotope": "61Ni", "quadrupole_coupling_size_MHz": 7.52, "highest_NQR_line_MHz": 4.14}, "O1": {"Vzz_1e21_V_per_m2": 20.8, "asymmetry": 0.92, "isotope": "17O", "quadrupole_coupling_size_MHz": 12.9, "highest_NQR_line_MHz": 3.44}, "O2": {"Vzz_1e21_V_per_m2": -14.9, "asymmetry": 0.61, "isotope": "17O", "quadrupole_coupling_size_MHz": 9.25, "highest_NQR_line_MHz": 2.61}, "O3": {"Vzz_1e21_V_per_m2": 21.0, "asymmetry": 0.89, "isotope": "17O", "quadrupole_coupling_size_MHz": 13.0, "highest_NQR_line_MHz": 3.5}, "O4": {"Vzz_1e21_V_per_m2": -12.0, "asymmetry": 0.8, "isotope": "17O", "quadrupole_coupling_size_MHz": 7.43, "highest_NQR_line_MHz": 2.03}, "O5": {"Vzz_1e21_V_per_m2": 22.2, "asymmetry": 0.41, "isotope": "17O", "quadrupole_coupling_size_MHz": 13.8, "highest_NQR_line_MHz": 4.0}, "O6": {"Vzz_1e21_V_per_m2": 22.1, "asymmetry": 0.35, "isotope": "17O", "quadrupole_coupling_size_MHz": 13.7, "highest_NQR_line_MHz": 4.01}, "O7": {"Vzz_1e21_V_per_m2": -12.3, "asymmetry": 0.75, "isotope": "17O", "quadrupole_coupling_size_MHz": 7.62, "highest_NQR_line_MHz": 2.1}, "O8": {"Vzz_1e21_V_per_m2": 20.7, "asymmetry": 0.93, "isotope": "17O", "quadrupole_coupling_size_MHz": 12.8, "highest_NQR_line_MHz": 3.42}, "O9": {"Vzz_1e21_V_per_m2": -14.5, "asymmetry": 0.66, "isotope": "17O", "quadrupole_coupling_size_MHz": 8.95, "highest_NQR_line_MHz": 2.51}, "O10": {"Vzz_1e21_V_per_m2": 20.7, "asymmetry": 0.93, "isotope": "17O", "quadrupole_coupling_size_MHz": 12.8, "highest_NQR_line_MHz": 3.43}}}, "ground_state": {"method": "r²SCAN+U+rVV10", "program": "our DFT code", "energy_above_hull_meV_per_atom": 0, "magnetic_order": "ferromagnetic", "kind_of_order_is_decided_in_this_method": false}, "notes_on_the_results": {"notes": ["By Löwdin's projections, N1's p orbital along the axis of Vzz holds 0.98 electrons, and the two across it 1.07 each on average; N2's p orbital along the axis of Vzz holds 0.98 electrons, and the two across it 1.07 each on average. These counts move charge from anions to cations, so they compare only between sites with like neighbours, and to about 0.03 electron. In our tests an imbalance of under 0.2 electron followed the gradient poorly.", "The gradient at Ni1 and Ni2 is less sure than the known error says. In our repeats of gradients over 0.3 × 10²¹ V/m² that passed our other checks, our DFT code's and VASP's sizes differed by over a quarter at 17 of 48 sites of Ni and 12 of 44 of Ir, against 4% of all others.", "Where the asymmetry is near 1, Vzz's sign and axis say little.", "The remaining notes are on the crystal's structure and ground state.", "The magnetic order is undecided, since the lowest states are too close to rank with confidence.", "The gap depends on the order: in r²SCAN+U+rVV10 and on the same k-points, another state, with opposed spins and no net moment, has a gap that is 0.10 eV wider."]}, "run_times": {"this_property": ["Our DFT code, r²SCAN+U+rVV10 single point with electric field gradients (42 atoms, 120 k-points, spin-polarised): 1.8 min on 16 vCPUs (AMD EPYC).", "Our DFT code, r²SCAN+U+rVV10 single point (42 atoms, 120 k-points, spin-polarised): 2.1 min on 16 vCPUs (AMD EPYC).", "Together these used 62 vCPU-minutes."]}}